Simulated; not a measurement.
{"fragment": "cyclo[CH(Si)CHCHCHCH]", "formula": "SiC5H5", "face": "CoSi₂(111)", "about": "Part of a network of reactions for the thermal atomic layer deposition of CoSi2 on itself. The slab was cut from the crystal at rev-vdW-DF2's lattice (a = 5.349 Å), and is 10.7 Å thick, with its lowest 50% of atoms held and Si outermost. In rev-vdW-DF2 it had the lowest surface energy of 18 endings of 9 low-index faces that aren't polar, each in its smallest cell, at chemical potentials midway between those of the film's equilibria with its two neighbouring solids. In rev-vdW-DF2's tests of this slab with Cl, CO and an adatom, a finer k-mesh than the energies' moved an energy of adsorption by up to 0.02 eV (1.6%), a wider cell (where the site was the same) by 0.01 eV (1.2%), and more held layers by 0.09 eV (7.5%), where the percentages are of those energies' mean size.", "method": "Plane-wave PAW DFT. rev-vdW-DF2 made the structures and vibrations, from starts that learned potentials proposed, and r²SCAN+rVV10, optB88-vdW and RPBE are single points on those structures. optB88-vdW is close kin to rev-vdW-DF2, so their agreement shows little, and RPBE has no dispersion, so it binds large fragments too weakly. A star marks what is adsorbed. Each fragment is alone in its cell on a clean face, where a film that grows is crowded and rough. Energies are electronic, with no zero-point energy unless they say so. The slab is Co36Si72, with its lowest 54 atoms held, in a cell of 1.12 nm² by 27.5 Å, with a dipole correction. Its k-mesh is 2×2 shifted for structures and 3×3 shifted for energies, which are extrapolated from a Gaussian smearing of 0.2 eV. Each energy had a search for lower electronic states. rev-vdW-DF2's also tested for a magnet, and the other methods have spin only where it found one. Free molecules and solids were relaxed in rev-vdW-DF2 too, in cells and meshes of their own, and each method has one cutoff for them and the slab. Atoms count as bonded within 1.22 times the sum of their covalent radii plus 0.1 Å, and hollows of different stacking aren't told apart. Wavenumbers are with the slab held still, so by the reduced mass the stretch of a bond to one of its atoms is too low, by up to about half where that atom is much the lighter.", "search": "The learned potential PET-MAD relaxed 112 starts, which were made by docking it at random sites. It then tried 96 changes to the lowest. Another learned potential relaxed 144 more starts. DFT relaxed 5 of the proposed structures.", "known_errors": ["Against 9 binding energies of H, O and small molecules on Ru, Rh and Ir, derived from measurements, the mean absolute error was 0.33 eV (29% of the mean size) in rev-vdW-DF2, 0.49 (43%) in r²SCAN+rVV10, 0.33 (29%) in optB88-vdW and 0.29 (25%) in RPBE. In rev-vdW-DF2, all of them were too strong. RPBE's error is mostly that of NH₃ and two alkanes, which it binds too weakly or not at all. In rev-vdW-DF2, 7 differences between them of over 0.2 eV (0.61 on average) were 25% off, and 100% had the right sign. So rev-vdW-DF2 missed our pass mark (0.2 eV and 25%, with differences under 50% off and 85% right in sign). Trends between faces are barely tested. No measured case had a halogen, a precursor or a large ligand, or was on Mo or a compound.", "A random 75 early fragments were searched again, about three times as hard and from another seed. In rev-vdW-DF2 that found a state over 0.1 eV lower (3% of a mean formation energy) in 6 of them, by at most 0.8 eV. The larger ones among them had had about 50 to 65 starts on PET-MAD, where later ones have 112."], "first_starts_that_became_something_else_on_PET-MAD": {"[CH]1[CH][CH]2[Si][CH]2[CH]1*": 11, "[CH]12[CH]3[CH]4[CH]5[CH]1[Si]2345*": 5, "[CH]1[CH][CH]2[CH]3[CH]1[Si]23*": 5, "[CH]1[CH]2[CH]3[CH]4[CH]1[Si]234*": 4, "others": 4}, "formation_energy_eV": {"reaction": "SiH4(g) + 5 CH4(g) → cyclo[CH(Si)CHCHCHCH]* + 9.5 H2(g)", "rev-vdW-DF2": 4.91, "r²SCAN+rVV10": 5.38, "optB88-vdW": 5.08, "RPBE": 6.17, "range": "1.26 eV, 23% of their mean size (0.47 eV without RPBE)", "signs": "agree"}, "in_rev-vdW-DF2": {"bonded": "Si to 3 Co and 4 Si", "bonds_to_the_slab_Å": {"Si1–Si(s)": [2.46, 2.47, 2.47, 2.49], "Si1–Co(s)": [2.49, 2.49, 2.51]}, "own_bonds_Å": {"Si1–C2": 1.96, "C2–C4": 1.48, "C4–C6": 1.37, "C6–C8": 1.44, "C2–C10": 1.48, "C8–C10": 1.37}, "bader_charge_e": 0.3, "bader_charges_e": {"Si1": 0.81, "C2": -0.56, "C4": -0.07, "C6": -0.03, "C8": -0.03, "C10": -0.08}, "work_function_eV": {"clean": 5.15, "with_it": 4.54}, "d_band_centre_of_the_bonded_atoms_when_clean_eV": -1.26, "largest_move_of_a_slab_atom_Å": 0.21, "wavenumbers_cm-1": "30 57 92 112 188 201 241 272 441 555 668 717 747 803 806 890 906 912 944 970 1025 1071 1098 1206 1273 1369 1419 1520 3002 3110 3118 3128 3136", "poses_and_their_eV_above_it_on_the_structures_mesh": [["Si to 3 Co and 4 Si", 0.0], ["Si to 1 Co and 2 Si", 0.51], ["Si to 1 Co and 2 Si; C to 1 Co; C to 1 Si", 0.84]], "structure_Å": "Si1 0.00 0.00 0.85; C2 -0.16 -0.15 2.80; H3 0.69 0.41 3.22; C4 -1.53 0.33 3.10; H5 -1.84 1.38 3.08; C6 -2.33 -0.75 3.36; H7 -3.40 -0.73 3.56; C8 -1.52 -1.95 3.33; H9 -1.89 -2.96 3.49; C10 -0.22 -1.61 3.03; H11 0.64 -2.28 2.98; Si(s) 0.01 0.01 -1.64; Co(s) -1.78 -1.03 -0.58; Co(s) 0.00 2.07 -0.54; Co(s) 1.78 -1.03 -0.55; Si(s) 2.02 1.17 0.07; Si(s) -2.03 1.16 0.05; Si(s) -0.02 -2.34 0.06"}, "run_times": ["a search for a fragment's poses with the learned potential PET-MAD (119 atoms): 983 s on 16 vCPUs (AMD EPYC).", "relaxations with a learned potential, and not DFT (119 atoms): 24 s on one shared H100.", "rev-vdW-DF2 relaxation of a slab, 6 runs (108 to 119 atoms): 32 to 489 s each on 16 vCPUs (AMD EPYC).", "rev-vdW-DF2 single point on a slab, with a search for lower electronic states, 3 runs (108 to 119 atoms): 19 to 426 s each on 16 vCPUs (AMD EPYC).", "r²SCAN+rVV10 single point on a slab, with a search for lower electronic states, 2 runs (108 to 119 atoms): 115 to 212 s each on 16 vCPUs (AMD EPYC).", "optB88-vdW single point on a slab, with a search for lower electronic states, 2 runs (108 to 119 atoms): 45 to 49 s each on 16 vCPUs (AMD EPYC).", "RPBE single point on a slab, with a search for lower electronic states, 2 runs (108 to 119 atoms): 34 to 68 s each on 16 vCPUs (AMD EPYC).", "rev-vdW-DF2 force constants of an adsorbate by finite differences in the DFT code, 2 runs (119 atoms): 705 to 751 s each on 16 vCPUs (AMD EPYC)."]}